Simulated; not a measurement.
{"formula": "NaLiTiN2", "space_group": "C2/m", "property": "electric field gradients and quadrupole couplings", "method": {"name": "r²SCAN", "program": "dft", "known_error": "In our tests on 74 crystals, 83 quadrupole couplings of various elements lay typically 10% from the measured ones, and within 25% four times in five, though small ones can be far off."}, "notes": ["The gradients are for atoms at rest. Vzz is the tensor's principal value of largest size. A coupling is the size of eQVzz/h, for the isotope's tabulated quadrupole moment Q (Stone, IAEA, INDC(NDS)-0833, 2021). A site's number counts its element's sites in the structure's order.", "The remaining notes are on the crystal's structure and ground state.", "The gap in r²SCAN is typically 20 to 30% too narrow, by our tests."], "values": {"sites": {"Na": {"Vzz_1e21_V_per_m2": -1.66, "asymmetry": 0.35, "Vzz_axis": "towards a neighbouring N", "isotope": "23Na", "quadrupole_coupling_size_MHz": 4.16, "highest_NQR_line_MHz": 2.12}, "Li": {"Vzz_1e21_V_per_m2": 0.069, "asymmetry": 0.23, "isotope": "7Li", "quadrupole_coupling_size_MHz": 0.067, "highest_NQR_line_MHz": 0.034}, "Ti": {"Vzz_1e21_V_per_m2": 6.93, "asymmetry": 0.18, "isotope": "49Ti", "quadrupole_coupling_size_MHz": 41.4, "highest_NQR_line_MHz": 8.84}, "N1": {"Vzz_1e21_V_per_m2": 2.65, "asymmetry": 0.45, "isotope": "14N", "quadrupole_coupling_size_MHz": 1.31, "highest_NQR_line_MHz": 1.13}, "N2": {"Vzz_1e21_V_per_m2": 1.3, "asymmetry": 0.03, "isotope": "14N", "quadrupole_coupling_size_MHz": 0.643, "highest_NQR_line_MHz": 0.487}}}, "structure": {"cell": {"a": 10.823, "b": 3.389, "c": 7.005, "beta": 99.2}, "sites": [["Na", "4i", 0.1653, 0, 0.1406], ["Li", "4i", 0.1913, 0, 0.5487], ["Ti", "4i", 0.4459, 0, 0.3105], ["N", "4i", 0.1172, 0, 0.8013], ["N", "4i", 0.3849, 0, 0.5551]], "relaxed_in": "r²SCAN", "starting_structure": "a calculated one from the Alexandria database"}, "ground_state": {"method": "r²SCAN", "program": "dft", "energy_above_hull_meV_per_atom": 34, "magnetic_order": "none"}, "run_times": {"this_property": ["r²SCAN single point with electric field gradients (10 atoms, 384 k-points): 26 s on 4 vCPUs (Intel Xeon)."]}}